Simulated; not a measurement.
{"formula": "Ca5Au6Si4", "space_group": "Cm", "property": "orbital make-up of the electronic states", "method": {"name": "r²SCAN, with Löwdin's projections of the states", "program": "our DFT code", "known_error": "In our tests on 61 crystals, our DFT code and VASP agreed within 0.05 eV on a centre and 1 point on a share nine times in ten, but another choice of orbitals often changes a share by 10 to 60% of itself, and typically moves a centre by 0.1 eV, or by 0.3 for an early metal's d and 0.7 for a metal's p."}, "notes": ["Our DFT code projects the states on free atoms' orbitals, made orthogonal by Löwdin's method, and our own script averages over energy, so counts and shares are approximate.", "A shell's centre is the mean energy of the middle 80% of its filled states, over all its element's atoms, and its marks are the means around their 10% and 90% points. Its count includes its share of the bonds, so a formally empty shell has one too.", "Energies are from the Fermi level, and states are counted down to −12 eV, or −17 for Si 3p. A shell may have gaps between its marks, so its centre is a mean and needn't be a level. Weight in a distant band can pull a mark far out, and the centre too.", "Densities of states are of both spins, and are converged to about 5%, except beside narrow peaks and in dips. Those at the Fermi level are averaged over about 0.1 eV, so beside a steep edge they take in its tail.", "The rest of the states lies in shells that aren't named, such as most elements' outer s, or in no orbital, as between the atoms. Most metals' empty p shells aren't projected on, so their neighbours' counts and shares take in part of that weight.", "The empty d shell of Ca is projected on for the shares, and not for the counts.", "The d shell of Ca is wide enough to take in part of the neighbours' states, so its weight at the Fermi level can be too high.", "These states are calculated without spin–orbit coupling, which would split Au 5d."], "values": {"filled_shells": {"Au 5d": {"electrons_per_atom": 9.7, "centre_eV": -5.12, "lower_mark_eV": -6.1, "upper_mark_eV": -3.5}, "Si 3p": {"electrons_per_atom": 3.5, "centre_eV": -3.24, "lower_mark_eV": -6.5, "upper_mark_eV": -0.7}}, "states_at_the_fermi_level_per_eV_per_atom": 0.38, "mean_states_per_eV_per_atom_in_ranges_from_the_fermi_level": {"−1.5 to 0 eV": 0.32, "−0.3 to 0 eV": 0.34, "0 to 0.3 eV": 0.3, "0 to 1.5 eV": 0.34}, "shares_at_the_fermi_level_percent": {"Ca 3d": 31, "Si 3p": 26, "Au 5d": 8, "the rest": 35}, "states_at_the_fermi_level_per_eV_per_atom_of_its_element": {"Ca 3d": 0.35, "Au 5d": 0.075, "Si 3p": 0.38}}, "structure": {"cell": {"a": 10.519, "b": 4.455, "c": 26.51, "beta": 97.35}, "sites": [["Ca", "2a", 0, 0, 0], ["Ca", "2a", 0.0479, 0, 0.5141], ["Ca", "2a", 0.1965, 0, 0.3942], ["Ca", "2a", 0.2524, 0, 0.9168], ["Ca", "2a", 0.4052, 0, 0.7975], ["Ca", "2a", 0.4463, 0, 0.312], ["Ca", "2a", 0.6003, 0, 0.1979], ["Ca", "2a", 0.657, 0, 0.7188], ["Ca", "2a", 0.8012, 0, 0.5933], ["Ca", "2a", 0.8459, 0, 0.1144], ["Au", "2a", 0.0987, 0, 0.8047], ["Au", "2a", 0.1361, 0, 0.1185], ["Au", "2a", 0.143, 0, 0.6356], ["Au", "2a", 0.3129, 0, 0.032], ["Au", "2a", 0.3291, 0, 0.5068], ["Au", "2a", 0.4981, 0, 0.5988], ["Au", "2a", 0.5137, 0, 0.4256], ["Au", "2a", 0.5443, 0, 0.9204], ["Au", "2a", 0.7365, 0, 0.3151], ["Au", "2a", 0.7411, 0, 0.838], ["Au", "2a", 0.9141, 0, 0.2281], ["Au", "2a", 0.9387, 0, 0.7088], ["Si", "2a", 0.1526, 0, 0.274], ["Si", "2a", 0.2966, 0, 0.2036], ["Si", "2a", 0.3678, 0, 0.6769], ["Si", "2a", 0.5521, 0, 0.0772], ["Si", "2a", 0.6965, 0, 0.0061], ["Si", "2a", 0.7516, 0, 0.47], ["Si", "2a", 0.8962, 0, 0.4004], ["Si", "2a", 0.9616, 0, 0.8831]], "relaxed_in": "r²SCAN", "starting_structure": "a calculated one from the Materials Project"}, "ground_state": {"method": "r²SCAN", "program": "our DFT code", "energy_above_hull_meV_per_atom": 5, "magnetic_order": "none"}, "notes_on_the_results": {"notes": ["Within 1.5 eV of the Fermi level the density of states, per eV and atom and averaged over about 0.1 eV, is highest (0.44) at the upper end of that range. Within 1.5 eV of the Fermi level it is lowest (0.27) at −1.10 eV."]}, "run_times": {"this_property": ["Our DFT code, r²SCAN single point with density of states, 2 runs (30 atoms, 9×9×9 k-mesh, 16×16×16 k-mesh for the density of states): 35 to 67 min each on 16 vCPUs.", "Of these, the runs added for the analysis of the shells (methods run: r²SCAN) used 9.4 vCPU-hours.", "Of these, the runs added for the analysis of the Fermi level (methods run: r²SCAN) used 18 vCPU-hours.", "A calculation may also rest on runs that weren't added for it."]}}